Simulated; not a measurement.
{"formula": "Ti3SnB", "space_group": "Pm-3m", "property": "optical response and colour of a metal", "method": {"name": "r²SCAN", "program": "dft", "known_error": "In our tests on 21 metals, its reflectance near 633 nm missed the measured one by 4 percentage points in the median, but by 19 to 28 in copper, TiN and AuAl₂, and in an earlier test by 38 in VN."}, "notes": ["The spectrum is that of independent particles, without local fields or spin–orbit coupling. The free electrons' damping isn't calculated, but taken as 0.1 eV. The transitions between bands are smeared by 0.1 eV, and their lifetimes, which would smooth peaks and dips, are left out.", "A reflectance is a flat surface's at normal incidence, and the colour is that of its mirror reflection in daylight. They and ε are means over polarisations. The film is free-standing and has that mean ε, and the sunlight is AM1.5G. The sphere is far smaller than the wavelength, and a value for a range is a mean over photon energy. The dip is the lowest clear local minimum from 390 to 750 nm, and its place is only rough.", "The lowest plasmon is taken as the first energy at which ε₁ rises through zero with an ε₂ under 2, or under 5 if that zero is sharp. The strongest peak of energy loss can lie far higher. Over 8 eV ε₁ often grazes zero, so the plasmon can be many eV wide, and another zero could have counted. Its energy hasn't been tested against measurement."], "values": {"unscreened_plasma_energy_of_free_electrons_eV": 2.78, "lowest_plasmon_eV": 17.61, "interband_onset_eV": null, "reflectance_percent": {"450 nm": 52, "550 nm": 45, "633 nm": 48, "650 nm": 48}, "permittivity_at_633_nm": {"ε1": 9.6, "ε2": 19}, "dip_in_reflectance": {"wavelength_nm": 560, "reflectance_percent": 44}, "interband_ε2": {"0.5 eV": 23, "0.75 eV": 26, "1 eV": 22, "1.25 eV": 20, "1.5 eV": 18, "2 eV": 18, "3 eV": 16, "5 eV": 13}, "colour_CIELAB": {"L*": 74, "a*": -1, "b*": -4, "C*": 4}, "sunlight_absorbed_by_an_opaque_piece_percent": 51, "daylight_through_a_10_nm_film_percent": 23, "absorption_of_a_small_sphere_in_water_um2_per_um3": {"400 to 700 nm": 10, "700 to 1350 nm": 4.6}, "mean_interband_ε2_from_800_to_2500_nm": 22}, "structure": {"cell": {"a": 4.304}, "sites": [["Ti", "3c", 0, 0.5, 0.5], ["Sn", "1a", 0, 0, 0], ["B", "1b", 0.5, 0.5, 0.5]], "relaxed_in": "r²SCAN", "starting_structure": "a calculated one from the Alexandria database"}, "ground_state": {"method": "r²SCAN", "program": "dft", "energy_above_hull_meV_per_atom": 60, "magnetic_order": "none"}, "notes_on_the_results": {"notes": ["The mean ε₁ first rises through zero at 0.43 eV, but with an ε₂ of 29 that is too damped to count as a plasmon. The lowest zero that is sharp, or has little loss, is the plasmon at 17.61 eV.", "Up to 8 eV, the mean ε₂ of the transitions between bands has local peaks of 27 at 0.7 eV, 26 at 2.5 eV, 24 at 3.4 eV and 17 at 5.2 eV. It is already over 1 at 0.3 eV, the lowest energy that is looked at, so no onset is given. A clear window, in which it stays under 1 just above the plasmon, is looked for only where the plasmon lies under 5 eV.", "Between 0.5 and 5 eV, a small sphere of it in water absorbs with its most prominent peak at 4.28 eV, where its cross-section for each volume is 45 μm² per μm³ and ε is −0.36 + 9.1i. The sphere's plasmon needs ε₁ near −3.5 and a small ε₂."]}, "run_times": {"this_property": ["r²SCAN single point with independent-particle optics (5 atoms, 686 k-points, 67 bands, k·p interpolation between the k-points): 15 s on 4 vCPUs (Intel Xeon)."]}}